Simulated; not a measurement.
{"series": "Capture at the levels of C_As–Ga_As in zinc-blende GaAs", "what_changes": "the charge", "about": "These values are gathered from the members' own records, and the series may have further members that aren't given here. A pair of members is compared in the methods that have both. The methods disagree on it if two put it in opposite orders, each by more than any stated margin, and it's otherwise too close to tell if one is within that margin. Signs are counted likewise. A percentage is null where the mean size is within the margin. Agreement between methods doesn't show that they're right.", "quantities": [{"quantity": "the level above the valence band, in eV", "methods_and_checks": ["DFT, in supercells of 120 to 224 sites, with the screened hybrid HSE06, r²SCAN with 1/ε∞ of exact exchange (DD-r²SCAN), the middle-range hybrid HISS and plain r²SCAN. Each has its own band edges and its own curves, along the line between the two charges' minima. A small v is a vacancy. HSE06's levels passed their lab check, missing 55 measured ones, mostly in Si, Ge and GaN, by 0.13 eV on average (10% of the gap), while HISS's and r²SCAN's failed it. HSE06's differences within a host missed by 0.14 eV, nearly their own mean size, its only three in oxides were about 0.4 eV too shallow, and no gate oxide or silicon nitride was checked."], "members": [{"member": "(+1/0)", "note": "Its own record has further notes.", "HISS": 0.31}, {"member": "(0/-1)", "HISS": 0.46}, {"member": "(-1/-2)", "note": "Its own record has further notes.", "DD-r²SCAN": 0.75, "HISS": 1.03}, {"member": "(-2/-3)", "note": "Its own record has further notes.", "HSE06": 1.11, "DD-r²SCAN": 1.1, "HISS": 1.27, "r²SCAN": 0.9}]}, {"quantity": "the mean of the two charges' relaxation energies, in eV", "methods_and_checks": ["DFT, in supercells of 120 to 224 sites, with the screened hybrid HSE06, r²SCAN with 1/ε∞ of exact exchange (DD-r²SCAN), the middle-range hybrid HISS and plain r²SCAN. Each has its own band edges and its own curves, along the line between the two charges' minima. A small v is a vacancy. These missed their lab check: 20 in HSE06, mostly in GaN, were too large by 0.17 eV on average (53% of their mean), as an offset and not a factor, though changes within a host were good to 28%."], "members": [{"member": "(+1/0)", "note": "Its own record has further notes."}, {"member": "(0/-1)"}, {"member": "(-1/-2)", "note": "Its own record has further notes."}, {"member": "(-2/-3)", "note": "Its own record has further notes."}]}, {"quantity": "the classical barrier to capturing an electron, in eV, where the level is in the gap and the curves give one under 2.5", "methods_and_checks": ["DFT, in supercells of 120 to 224 sites, with the screened hybrid HSE06, r²SCAN with 1/ε∞ of exact exchange (DD-r²SCAN), the middle-range hybrid HISS and plain r²SCAN. Each has its own band edges and its own curves, along the line between the two charges' minima. A small v is a vacancy. These missed their lab check: half of 16 in HSE06 were 0.12 to 2.3 eV where the measured activation energy is under 0.09, so a high one doesn't show that the real capture is slow."], "members": [{"member": "(+1/0)", "note": "Its own record has further notes. HSE06's is not found, as the level stops moving. DD-r²SCAN's rests on an extended curve."}, {"member": "(0/-1)"}, {"member": "(-1/-2)", "note": "Its own record has further notes. DD-r²SCAN's and HISS's rest on an extended curve.", "HSE06": 0.0, "DD-r²SCAN": 0.0, "HISS": 0.0, "r²SCAN": 0.04}, {"member": "(-2/-3)", "note": "Its own record has further notes.", "HSE06": 0.0, "DD-r²SCAN": 0.0, "HISS": 0.02, "r²SCAN": 0.02}]}, {"quantity": "the classical barrier to capturing a hole, in eV, where the level is in the gap and the curves give one under 2.5", "methods_and_checks": ["DFT, in supercells of 120 to 224 sites, with the screened hybrid HSE06, r²SCAN with 1/ε∞ of exact exchange (DD-r²SCAN), the middle-range hybrid HISS and plain r²SCAN. Each has its own band edges and its own curves, along the line between the two charges' minima. A small v is a vacancy. These missed their lab check: half of 16 in HSE06 were 0.12 to 2.3 eV where the measured activation energy is under 0.09, so a high one doesn't show that the real capture is slow."], "members": [{"member": "(+1/0)", "note": "Its own record has further notes. HSE06's, DD-r²SCAN's and HISS's rest on an extended curve.", "HSE06": 0.0, "DD-r²SCAN": 0.01, "HISS": 0.0}, {"member": "(0/-1)", "note": "HSE06's, DD-r²SCAN's and HISS's rest on an extended curve.", "HSE06": 0.09}, {"member": "(-1/-2)", "note": "Its own record has further notes. HSE06's is not found, as the level stops moving."}, {"member": "(-2/-3)", "note": "Its own record has further notes. HSE06's, DD-r²SCAN's, HISS's and r²SCAN's rest on an extended curve."}]}]}